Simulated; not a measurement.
{"formula": "Ca3Mg2Ni13", "space_group": "R-3m", "property": "orbital make-up of the electronic states", "method": {"name": "r²SCAN, with Löwdin's projections of the states", "program": "our DFT code", "known_error": "In our tests on 61 crystals, our DFT code and VASP agreed within 0.05 eV on a centre and 1 point on a share nine times in ten, but another choice of orbitals often changes a share by 10 to 60% of itself, and typically moves a centre by 0.1 eV, or by 0.3 for an early metal's d and 0.7 for a metal's p."}, "notes": ["Our DFT code projects the states on free atoms' orbitals, made orthogonal by Löwdin's method, and our own script averages over energy, so counts and shares are approximate.", "A shell's centre is the mean energy of the middle 80% of its filled states, over all its element's atoms, and its marks are the means around their 10% and 90% points. Its count includes its share of the bonds, so a formally empty shell has one too.", "Energies are from the Fermi level, and states are counted down to −12 eV. A shell may have gaps between its marks, so its centre is a mean and needn't be a level. Weight in a distant band can pull a mark far out, and the centre too.", "Densities of states are of both spins, and are converged to about 5%, except beside narrow peaks and in dips. Those at the Fermi level are averaged over about 0.1 eV, so beside a steep edge they take in its tail.", "The rest of the states lies in shells that aren't named, such as most elements' outer s, or in no orbital, as between the atoms. Most metals' empty p shells aren't projected on, so their neighbours' counts and shares take in part of that weight.", "The empty d shell of Ca is projected on for the shares, and not for the counts.", "The d shell of Ca is wide enough to take in part of the neighbours' states, so its weight at the Fermi level can be too high.", "The remaining notes are on the crystal's structure and ground state.", "r²SCAN can give a metal moments that are too large, or that the real one lacks, and can choose the wrong order."], "structure": {"cell": {"a": 4.893, "c": 35.835}, "sites": [["Ca", "3a", 0, 0, 0], ["Ca", "6c", 0, 0, 0.4571], ["Mg", "6c", 0, 0, 0.0915], ["Ni", "6c", 0, 0, 0.2229], ["Ni", "6c", 0, 0, 0.3342], ["Ni", "9d", 0.5, 0, 0.5], ["Ni", "18h", 0.1654, 0.8346, 0.279]], "relaxed_in": "r²SCAN", "starting_structure": "a calculated one from the Materials Project"}, "values": {"filled_shells": {"Ni 3d": {"electrons_per_atom": 8.9, "centre_eV": -1.82, "lower_mark_eV": -3.3, "upper_mark_eV": -0.6}}, "states_at_the_fermi_level_per_eV_per_atom": 0.71, "mean_states_per_eV_per_atom_in_ranges_from_the_fermi_level": {"−1.5 to 0 eV": 1.91, "−0.3 to 0 eV": 0.95, "0 to 0.3 eV": 0.66, "0 to 1.5 eV": 0.52}, "shares_at_the_fermi_level_percent": {"Ni 3d": 79, "Ca 3d": 5, "the rest": 16}, "states_at_the_fermi_level_per_eV_per_atom_of_its_element": {"Ca 3d": 0.21, "Ni 3d": 0.77}}, "ground_state": {"method": "r²SCAN", "program": "our DFT code", "energy_above_hull_meV_per_atom": 19, "magnetic_order": "ferromagnetic"}, "notes_on_the_results": {"notes": ["Within 1.5 eV of the Fermi level the density of states, per eV and atom and averaged over about 0.1 eV, is highest (2.65) at −1.00 eV. Within 1.5 eV of the Fermi level it is lowest (0.36) at +0.80 eV."]}, "run_times": {"this_property": ["Our DFT code, r²SCAN single point with density of states, 2 runs (18 atoms, 9×9×9 k-mesh, 16×16×16 k-mesh for the density of states, spin-polarised): 6.1 to 7.4 min each on 16 vCPUs (Intel Xeon).", "Of these, the runs added for the analysis of the shells (methods run: r²SCAN) used 2.0 vCPU-hours.", "Of these, the runs added for the analysis of the Fermi level (methods run: r²SCAN) used 97 vCPU-minutes.", "A calculation may also rest on runs that weren't added for it."]}}